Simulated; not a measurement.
{"formula": "NbP2NCl12", "space_group": "C2/c", "property": "Bader charges", "method": {"name": "r²SCAN+rVV10, with Bader's analysis of the density", "program": "our DFT code", "known_error": "In our tests on over 100 crystals, our DFT code's and VASP's mean charges of an element differed by 0.01 e in the median, and by about 0.3 e at most, in perchlorates, where our DFT code's match a calculation with all the electrons."}, "notes": ["A Bader charge is not an oxidation state: in a salt it's usually smaller, and in an alloy it also counts how the atoms share the space.", "Our own script averages the atoms' charges, and gives any maximum of the density on a bond between two like atoms of a non-metal or metalloid to those atoms.", "The remaining notes are on the crystal's structure and ground state.", "In a crystal of molecules, the gap in r²SCAN+rVV10 was typically 35 to 45% narrower than by G₀W₀ in our tests."], "values": {"mean_charges_e": {"Nb": 2.47, "P": 3.21, "N": -2.12, "Cl": -0.56}, "mean_basin_volumes_Å3": {"Nb": 10.7, "P": 5.0, "N": 17.7, "Cl": 30.7}}, "structure": {"cell": {"a": 13.358, "b": 8.495, "c": 14.874, "beta": 104.5}, "sites": [["Nb", "4a", 0, 0, 0], ["P", "8f", 0.1135, 0.4219, 0.2712], ["N", "4e", 0, 0.363, 0.25], ["Cl", "8f", 0.0408, 0.2715, 0.5067], ["Cl", "8f", 0.0734, 0.0184, 0.1615], ["Cl", "8f", 0.1322, 0.3647, 0.826], ["Cl", "8f", 0.1631, 0.0612, 0.9723], ["Cl", "8f", 0.1679, 0.428, 0.1598], ["Cl", "8f", 0.2047, 0.2791, 0.358]], "relaxed_in": "r²SCAN+rVV10", "starting_structure": "a measured one from the Crystallography Open Database"}, "ground_state": {"method": "r²SCAN+rVV10", "program": "our DFT code", "energy_above_hull_meV_per_atom": 0, "magnetic_order": "none"}, "run_times": {"this_property": ["Our DFT code, r²SCAN+rVV10 single point with Bader charges (32 atoms, 64 k-points): 55 s on 16 vCPUs (Intel Xeon)."]}}